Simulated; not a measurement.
{"fragment": "CH3CCH", "formula": "C3H4", "face": "RuAl(100)", "about": "Part of a network of reactions for the thermal atomic layer deposition of RuAl on itself. The slab was cut from the crystal at rev-vdW-DF2's lattice (a = 2.993 Å), and is 8.8 Å thick, with its lowest 57% of atoms held and Al outermost. In rev-vdW-DF2 it had the lowest surface energy of 8 endings of 5 low-index faces that aren't polar, each in its smallest cell, at chemical potentials midway between those of the film's equilibria with its two neighbouring solids. In rev-vdW-DF2's tests of this slab with Cl, CO and an adatom, a finer k-mesh than the energies' moved an energy of adsorption by up to 0.02 eV (0.9%), a wider cell (where the site was the same) by 0.02 eV (0.9%), and more held layers by 0.02 eV (1.2%), where the percentages are of those energies' mean size.", "method": "Plane-wave PAW DFT. rev-vdW-DF2 made the structures and vibrations, from starts that learned potentials proposed, and r²SCAN+rVV10, optB88-vdW and RPBE are single points on those structures. optB88-vdW is close kin to rev-vdW-DF2, so their agreement shows little, and RPBE has no dispersion, so it binds large fragments too weakly. A star marks what is adsorbed. Each fragment is alone in its cell on a clean face, where a film that grows is crowded and rough. Energies are electronic, with no zero-point energy unless they say so. The slab is Al48Ru36, with its lowest 48 atoms held, in a cell of 1.07 nm² by 25 Å, with a dipole correction. Its k-mesh is 2×2 shifted for structures and 3×3 for energies, which are extrapolated from a Gaussian smearing of 0.2 eV. Each energy had a search for lower electronic states. rev-vdW-DF2's also tested for a magnet, and the other methods have spin only where it found one. Free molecules and solids were relaxed in rev-vdW-DF2 too, in cells and meshes of their own, and each method has one cutoff for them and the slab. Atoms count as bonded within 1.22 times the sum of their covalent radii plus 0.1 Å, and hollows of different stacking aren't told apart. Wavenumbers are with the slab held still, so by the reduced mass the stretch of a bond to one of its atoms is too low, by up to about half where that atom is much the lighter.", "search": "The learned potential PET-MAD relaxed 112 starts, which were made by docking it at random sites. It then tried 64 changes to the lowest. Another learned potential relaxed 144 more starts. DFT relaxed 4 of the proposed structures.", "known_errors": ["Against 9 binding energies of H, O and small molecules on Ru, Rh and Ir, derived from measurements, the mean absolute error was 0.33 eV (29% of the mean size) in rev-vdW-DF2, 0.49 (43%) in r²SCAN+rVV10, 0.33 (29%) in optB88-vdW and 0.29 (25%) in RPBE. In rev-vdW-DF2, all of them were too strong. RPBE's error is mostly that of NH₃ and two alkanes, which it binds too weakly or not at all. In rev-vdW-DF2, 7 differences between them of over 0.2 eV (0.61 on average) were 25% off, and 100% had the right sign. So rev-vdW-DF2 missed our pass mark (0.2 eV and 25%, with differences under 50% off and 85% right in sign). Trends between faces are barely tested. No measured case had a halogen, a precursor or a large ligand, or was on Mo or a compound.", "A random 75 early fragments were searched again, about three times as hard and from another seed. In rev-vdW-DF2 that found a state over 0.1 eV lower (3% of a mean formation energy) in 6 of them, by at most 0.8 eV. The larger ones among them had had about 50 to 65 starts on PET-MAD, where later ones have 112."], "adsorption_energy_eV": {"reaction": "CH3CCH(g) → CH3CCH*", "rev-vdW-DF2": -1.65, "r²SCAN+rVV10": -1.53, "optB88-vdW": -1.75, "RPBE": -1.16, "range": "0.59 eV, 39% of their mean size (0.22 eV without RPBE)", "signs": "agree"}, "formation_energy_eV": {"reaction": "3 CH4(g) → CH3CCH* + 4 H2(g)", "rev-vdW-DF2": 3.18, "r²SCAN+rVV10": 3.78, "optB88-vdW": 3.02, "RPBE": 3.8, "range": "0.78 eV, 23% of their mean size (0.76 eV without RPBE)", "signs": "agree"}, "desorption": {"about": "Whole, by detailed balance with an ideal gas, assuming that every collision sticks with no barrier, on 15 sites a nm². It may react sooner. The adsorbate's atoms vibrate harmonically on a rigid slab, with imaginary modes and those under 50 cm⁻¹ raised to that, which understates the entropy of what is loosely bound.", "°C": [200, 300, 400], "rev-vdW-DF2_zero_point_change_on_adsorbing_eV": 0.04, "free_energy_of_adsorption_at_10_Pa_eV": {"rev-vdW-DF2": [-0.4, -0.14, 0.11], "r²SCAN+rVV10": [-0.27, -0.02, 0.23], "optB88-vdW": [-0.5, -0.24, 0.01], "RPBE": [0.09, 0.35, 0.6]}, "log10_rate_constant_per_s": {"rev-vdW-DF2": [-0.1, 2.8, 4.9], "r²SCAN+rVV10": [1.2, 3.9, 5.8], "optB88-vdW": [-1.2, 1.9, 4.1], "RPBE": [5.1, 7.1, 8.5], "range": [6.3, 5.2, 4.4], "range_without_RPBE": [2.4, 2.0, 1.7]}}, "in_rev-vdW-DF2": {"bonded": "C to 1 Al (×2)", "bonds_to_the_slab_Å": {"C1–Al(s)": [2.0], "C3–Al(s)": [2.02]}, "own_bonds_Å": {"C1–H2": 1.11, "C1–C3": 1.36, "C3–C4": 1.5, "C4–H5": 1.11, "C4–H6": 1.1, "C4–H7": 1.1}, "bader_charge_e": -1.48, "bader_charges_e": {"C1": -0.75, "H2": -0.03, "C3": -0.68, "C4": 0.02, "H5": -0.02, "H6": -0.01, "H7": -0.02}, "work_function_eV": {"clean": 3.36, "with_it": 3.87}, "largest_move_of_a_slab_atom_Å": 0.28, "wavenumbers_cm-1": "50 141 154 194 236 334 392 609 767 933 996 1029 1169 1336 1407 1416 1461 2876 2885 2932 2953", "poses_and_their_eV_above_it_on_the_structures_mesh": [["C to 1 Al (×2)", 0.0], ["C to 2 Al (×2)", 0.19], ["C to 4 Al and 1 Ru; C to 1 Al", 0.28], ["C to 3 Al and 1 Ru; C to 2 Al", 0.51]], "structure_Å": "C1 0.00 0.00 2.11; H2 0.30 0.45 3.07; C3 -0.75 -1.13 2.13; C4 -1.19 -1.80 3.41; H5 -0.83 -2.85 3.46; H6 -0.83 -1.27 4.31; H7 -2.29 -1.87 3.47; Al(s) 0.44 0.67 0.27; Al(s) -1.18 -1.77 0.27"}, "doubts": ["Some of these results are doubtful; see the notes after them."], "notes_on_the_results": {"doubts": ["It had the program's warning on its electronic state: density in vacuum."]}, "run_times": ["a search for a fragment's poses with the learned potential PET-MAD (91 atoms): 563 s on 16 vCPUs (AMD EPYC).", "relaxations with a learned potential, and not DFT (91 atoms): 7 s on one shared H100.", "rev-vdW-DF2 relaxation of a slab, 5 runs (84 to 91 atoms): 28 to 147 s each on 16 vCPUs (AMD EPYC).", "rev-vdW-DF2 single point on a slab, with a search for lower electronic states, 3 runs (84 to 91 atoms): 19 to 376 s each on 16 vCPUs (AMD EPYC).", "r²SCAN+rVV10 single point on a slab, with a search for lower electronic states, 2 runs (84 to 91 atoms): 89 to 183 s each on 16 vCPUs (AMD EPYC).", "optB88-vdW single point on a slab, with a search for lower electronic states, 2 runs (84 to 91 atoms): 42 to 60 s each on 16 vCPUs (AMD EPYC).", "RPBE single point on a slab, with a search for lower electronic states, 2 runs (84 to 91 atoms): 21 to 46 s each on 16 vCPUs (AMD EPYC).", "rev-vdW-DF2 force constants of an adsorbate by finite differences in the DFT code, 2 runs (91 atoms): 318 to 433 s each on 16 vCPUs (AMD EPYC)."]}